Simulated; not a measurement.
{"formula": "Cr(PO4)(OH)", "space_group": "P-1", "property": "orbital make-up of the electronic states", "method": {"name": "r²SCAN+U (U = 1 eV on Cr), with Löwdin's projections of the states", "program": "our DFT code", "known_error": "In our tests on eleven compounds of Cr to Ni, VASP's U, which acts on other orbitals than our DFT code's, gave the d states 1 to 9 points more of the valence edge, in one made the lowest empty state another band's, and moved the d states' centre up by up to 0.4 eV and the anion's p down by up to 0.6 in the five where those were compared, while another choice of orbitals often changes a share by 10 to 60% of itself."}, "notes": ["Our DFT code projects the states on free atoms' orbitals, made orthogonal by Löwdin's method, and our own script averages over energy, so counts and shares are approximate.", "A shell's centre is the mean energy of the middle 80% of its filled states, over all its element's atoms, and its marks are the means around their 10% and 90% points. Its count includes its share of the bonds, so a formally empty shell has one too.", "What a shell has below the lowest energy that is counted, as in the 2s bands of N, O and F, is left out, so its count can be short.", "Energies are from the Fermi level, and states are counted down to −12 eV. A shell may have gaps between its marks, so its centre is a mean and needn't be a level. Weight in a distant band can pull a mark far out, and the centre too.", "The U lowers the filled states of the shell that it acts on and raises the empty ones, so these figures depend on its size.", "Densities of states are of both spins, and are converged to about 5%, except beside narrow peaks and in dips. Those at the Fermi level are averaged over about 0.1 eV, so beside a steep edge they take in its tail.", "The rest of the states lies in shells that aren't named, such as most elements' outer s, or in no orbital, as between the atoms. Most metals' empty p shells aren't projected on, so their neighbours' counts and shares take in part of that weight.", "The remaining notes are on the crystal's structure and ground state.", "r²SCAN+U can choose the wrong magnetic order, or give one to a crystal that really has none."], "caution": "The crystal's structure or ground state is in some doubt; see the notes after the results.", "values": {"filled_shells": {"Cr 3d": {"electrons_per_atom": 3.9, "centre_eV": -3.41, "lower_mark_eV": -6.8, "upper_mark_eV": -0.7}, "H 1s": {"electrons_per_atom": 0.3, "centre_eV": -6.64, "lower_mark_eV": -7.6, "upper_mark_eV": -3.4}, "P 3p": {"electrons_per_atom": 1.0, "centre_eV": -5.71, "lower_mark_eV": -6.9, "upper_mark_eV": -2.6}, "O 2p": {"electrons_per_atom": 4.9, "centre_eV": -3.63, "lower_mark_eV": -7.1, "upper_mark_eV": -1.1}}, "states_at_the_fermi_level_per_eV_per_atom": 0.058, "mean_states_per_eV_per_atom_in_ranges_from_the_fermi_level": {"−1.5 to 0 eV": 0.45, "−0.3 to 0 eV": 0.12, "0 to 0.3 eV": 0.098, "0 to 1.5 eV": 0.083}, "shares_at_the_fermi_level_percent": {"O 2p": 54, "Cr 3d": 42, "P 3p": 1, "the rest": 3}, "states_at_the_fermi_level_per_eV_per_atom_of_its_element": {"Cr 3d": 0.19, "H 1s": 0.0, "P 3p": 0.004, "O 2p": 0.05}}, "structure": {"cell": {"a": 5.148, "b": 5.119, "c": 7.09, "alpha": 105.84, "beta": 107.69, "gamma": 100.98}, "sites": [["Cr", "1a", 0, 0, 0], ["Cr", "1b", 0, 0, 0.5], ["H", "2i", 0.3165, -0.0636, 0.3025], ["P", "2i", 0.3214, 0.6706, 0.7637], ["O", "2i", 0.1006, 0.6806, 0.8672], ["O", "2i", 0.1162, 0.9348, 0.258], ["O", "2i", 0.2559, 0.3647, 0.6119], ["O", "2i", 0.3073, 0.8682, 0.632], ["O", "2i", 0.3768, 0.2415, 0.0729]], "relaxed_in": "r²SCAN+U (U = 1 eV on Cr)", "starting_structure": "a calculated one from the Materials Project"}, "ground_state": {"method": "r²SCAN+U", "program": "our DFT code", "energy_above_hull_meV_per_atom": 36, "magnetic_order": "ferromagnetic"}, "notes_on_the_results": {"notes": ["Within 1.5 eV of the Fermi level the density of states, per eV and atom and averaged over about 0.1 eV, is highest (0.75) at the lower end of that range. Within 1.5 eV of the Fermi level it is lowest (0.000) at the upper end of that range.", "The remaining notes are on the crystal's structure and ground state.", "The electrons with a U may settle in several states, and this is the lowest that a search found in this cell.", "The crystal comes out as a metal with its U, which suits insulators: a U favours moments, and an order of charges or orbitals that would open a gap can be missed."]}, "run_times": {"this_property": ["Our DFT code, r²SCAN+U single point with density of states (16 atoms, 384 k-points, 2,156-point k-mesh for the density of states, spin-polarised): 9.8 min on 16 vCPUs (Intel Xeon)."]}}